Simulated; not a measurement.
{"formula": "Tl2Ra2Cu2HgO8", "space_group": "I4mm", "property": "refractive index and optical absorption", "method": {"name": "r²SCAN by independent particles, moved to HSE06's gap, without excitons, local fields, phonons or spin–orbit coupling", "program": "dft", "known_error": "We have no test on magnets, and in our tests on 54 other crystals with direct gaps over 1.2 eV, it missed the refractive index measured below the gap by 3% on average."}, "notes": ["Spin–orbit coupling, which is left out, may change the gap and this spectrum.", "The onsets share the error of HSE06's gap. In our tests on nine magnetic oxides of copper, HSE06's gap was always wider than the measured one, by 1.4 eV on average.", "The remaining notes are on the crystal's structure and ground state.", "Nearly all the compounds of Ra from which the hull is built are copies of like elements' compounds, so a missing competing phase is likelier than usual.", "r²SCAN binds monovalent Cu in oxides too weakly against divalent Cu and the metal, by about 0.1 eV for each Cu atom in our test against measurement. So it makes Cu₂O unstable against CuO and Cu, though the real one is stable.", "The ground state's band edges weren't searched for again with spin–orbit coupling, so its gap with that may be too wide. The ground state's two gaps alone don't show whether spin–orbit coupling has inverted the bands.", "r²SCAN can choose the wrong magnetic order, or give one to a crystal that really has none."], "caution": "Some of these results are doubtful; see the notes after them.", "structure": {"cell": {"a": 3.897, "c": 29.802}, "sites": [["Tl", "2a", 0, 0, 0], ["Tl", "2a", 0, 0, 0.2831], ["Ra", "2a", 0, 0, 0.1265], ["Ra", "2a", 0, 0, 0.8737], ["Cu", "2a", 0, 0, 0.4472], ["Cu", "2a", 0, 0, 0.5536], ["Hg", "2a", 0, 0, 0.7106], ["O", "2a", 0, 0, 0.2166], ["O", "2a", 0, 0, 0.3516], ["O", "2a", 0, 0, 0.641], ["O", "2a", 0, 0, 0.781], ["O", "4b", 0, 0.5, 0.0472], ["O", "4b", 0, 0.5, 0.4497]], "relaxed_in": "r²SCAN", "starting_structure": "a guess, made by putting other elements into another crystal's structure, with its cell estimated from like compounds, by learned potentials and a fit to DFT's volumes"}, "values": {"refractive_index_at_long_wavelengths": 2.43, "electronic_permittivity": 5.88, "refractive_index_at_589_nm": 2.55, "refractive_index_at_589_nm_by_polarisation": {"across c": 2.7, "along c": 2.2}, "birefringence_at_long_wavelengths": 0.138, "birefringence_at_589_nm": 0.503, "abbe_number": null, "onset_of_direct_absorption_at_1_per_μm_eV": 1.74, "onset_above_band_gap_eV": 0.46, "onset_of_direct_absorption_at_10_per_μm_eV": 2.8, "direct_absorption_at_589_nm_per_μm": 3.2, "efficiency_of_an_ideal_solar_cell_0.5_μm_thick_by_direct_absorption_percent": 17.3}, "ground_state": {"method": "r²SCAN", "program": "dft", "energy_above_hull_meV_per_atom": 44, "magnetic_order": "antiferromagnetic"}, "notes_on_the_results": {"notes": ["Every transition is moved up by 1.56 eV, which makes the least direct gap 1.74 eV, as in HSE06. The band gap in HSE06 is 1.28 eV, and without phonons nothing is absorbed between the two.", "The transition across r²SCAN's least direct gap is weak: its Kane energy 2|p|²/m is 0.02 eV, as a mean over polarisations (0.00 across c and 0.04 along c). No transition at that point up to 3.0 eV higher has a mean Kane energy of 1 eV.", "Up to 9 eV, the mean ε₂, smoothed by 0.1 eV, has peaks of 1.1 at 1.9 eV, 8.4 at 2.9 eV, 4.7 at 5.4 eV and 4.6 at 8.3 eV.", "Light of 589 nm lies above the direct gap, so the index there is the real part of a complex one, which we haven't tested and which can change fast with the wavelength. The mean index rises by 0.3361 from 656 to 486 nm, for an Abbe number of 4.6, which doesn't count, since the crystal absorbs at or near those wavelengths.", "Sunlight (AM1.5G) offers 36.3 mA/cm² above the band gap of 1.28 eV, of which a film 500 nm thick on a mirror, with no reflection at its front, absorbs 19.4 by direct transitions. With only the radiative loss of a perfect absorber with that gap, a film's efficiency would be 17.3%. With so indirect a gap a real film also absorbs with a phonon's help, as silicon does, and could be far more efficient. That is as uncertain as the absorption near the edge.", "The shift exceeds the gap that it corrects, so the strength of the absorption near the edge is uncertain. Where that absorption is strong, the index is uncertain too, even at long wavelengths. In a magnet one shift for all transitions is crude, and those within an ion's own shell, which colour many such crystals, are missing. With Tl, spin–orbit coupling could lower the edge by anything from almost nothing to about 1.2 eV, and no value from this spectrum is corrected for that. If p, d or f levels of Tl and Hg form a band edge, spin–orbit coupling mixes them, which can brighten a weak or forbidden transition, though not one that parity forbids.", "The remaining notes are on the crystal's structure and ground state.", "Without a U, the gap in r²SCAN of a compound with moments on an open d shell can be several times too narrow."]}, "run_times": {"this_property": ["HSE06 single point with band energies (30 atoms, 9 k-points, bands at 3 k-points, spin-polarised): 59 s on 32 vCPUs (Intel Xeon).", "r²SCAN single point with independent-particle optics, 2 runs (30 atoms, 96 k-points, spin-polarised): 9.3 min (1 k-point for the optics, 55 empty bands) and 60 min (115 empty bands, k·p interpolation between the k-points) on 16 vCPUs (Intel Xeon).", "Together these used 19 vCPU-hours."]}}